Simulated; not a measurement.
{"formula": "BiB3O6", "space_group": "C2", "property": "relaxed structure and formation energy", "method": {"name": "r²SCAN", "program": "dft", "known_error": "On oxides and halides in our tests, it missed measured formation enthalpies by 0.07 eV per atom and volumes by 1% on average. Its competing phases and elements may have used any of our builds. Put on one zero, their energies agreed within 0.13 meV per atom in nine of ten, but about one magnetic run in fifty ended in another state."}, "notes": ["The values with spin–orbit coupling rest on a further run, with no atom moved. All the others leave it out. In our tests on four compounds of Pb, formation energies lay 0.12 eV per atom below measured enthalpies on average without the coupling, and 0.03 below with it.", "The hull is built from a list of measured and predicted phases of these elements, in the same method. Most of those were relaxed by a learned potential and then loosely by DFT, which in a few left the potential's cell as it was.", "Without spin–orbit coupling, which lowers free atoms of Tl, Pb, Bi and Po, the cohesive energy is too high.", "A label such as B1 counts that element's sites, in the structure's order.", "The formation energy is relative to rhombohedral Bi, α-rhombohedral B and O₂ molecules.", "A real form can lie above another if it is made at high pressure or temperature. DFT can also misrank two forms, as r²SCAN puts rutile above anatase, and hcp Co above bcc.", "With spin–orbit coupling a gap in r²SCAN is usually too narrow, so it needn't be nearer the real one than the gap without."], "structure": {"cell": {"a": 7.089, "b": 5.08, "c": 6.546, "beta": 105.25}, "sites": [["Bi", "2a", 0, 0, 0], ["B", "2b", 0, 0.7147, 0.5], ["B", "4c", 0.2485, 0.5587, 0.3051], ["O", "4c", 0.0928, 0.8896, 0.6829], ["O", "4c", 0.1478, 0.549, 0.452], ["O", "4c", 0.2084, 0.7035, 0.1227]], "relaxed_in": "r²SCAN", "before_relaxation": {"source": "a calculated one from the Materials Project", "space_group": "P1", "cell": {"a": 4.377, "b": 4.423, "c": 6.691, "alpha": 82.23, "beta": 77.33, "gamma": 69.69}, "sites": [["Bi", "1a", 0, 0, 0], ["B", "1a", 0.2969, 0.1638, 0.325], ["B", "1a", 0.6992, 0.2396, 0.5268], ["B", "1a", 0.7925, 0.6626, 0.7166], ["O", "1a", 0.3855, 0.2521, 0.4824], ["O", "1a", 0.4777, 0.1024, 0.1295], ["O", "1a", 0.668, 0.5558, 0.5841], ["O", "1a", 0.7863, 0.9862, 0.6995], ["O", "1a", 0.9009, 0.5038, 0.8939], ["O", "1a", 0.976, 0.1462, 0.343]]}}, "values": {"formation_energy_eV_per_atom": -2.295, "energy_above_hull_meV_per_atom": 12, "cohesive_energy_eV_per_atom": 6.09, "band_gap_eV": 4.42, "gap_is_direct": false, "least_direct_gap_eV": 4.96, "density_g_per_cm3": 4.93, "volume_Å3_per_atom": 11.37, "magnetic_order": "none", "formation_energy_with_spin_orbit_eV_per_atom": -2.246, "band_gap_with_spin_orbit_eV": 4.0, "least_direct_gap_with_spin_orbit_eV": 4.27, "dimensions_of_bonding": 3, "is_polar": true, "nearest_neighbours_Å": {"B–O": 1.34, "Bi–O": 2.11}, "neighbours": {"Bi": "6 O (2 at 2.11, 2 at 2.40 and 2 at 2.62 Å, the nearest two 89° apart)", "B1": "4 O (2 at 1.44 and 2 at 1.50 Å)", "B2": "3 O (1 at 1.34, 1 at 1.37 and 1 at 1.40 Å)", "O1": "2 B at 1.40 and 1.50 Å (126° apart) and 1 Bi at 2.40 Å", "O2": "2 B at 1.34 and 1.44 Å (134° apart)", "O3": "1 B at 1.37 Å and 2 Bi at 2.11 and 2.62 Å"}, "lowest_mixture_of_other_formulas": [{"formula": "Bi2B8O15", "space_group": "P2_1", "share_of_atoms": 0.714, "formation_energy_eV_per_atom": -2.345, "structure_is_from": "the Materials Project"}, {"formula": "Bi3B5O12", "space_group": "Pnma", "share_of_atoms": 0.286, "formation_energy_eV_per_atom": -2.15, "structure_is_from": "the Materials Project"}], "energy_above_that_mixture_meV_per_atom": -6}, "measured": ["Measured at an unlisted temperature: a = 7.116 Å, b = 4.993 Å, c = 6.508 Å and β = 105.62° (Acta Crystallographica C 40, 343, 1984; COD 2018871). The relaxed volume is 2.1% larger. In the measured cell, the relaxed fractional coordinates put every atom within 0.03 Å of its measured place.", "The measured static permittivity is 8.4, along b, at constant stress, at room temperature, by impedance measurements, on a single crystal (Yu et al., Journal of Materials Chemistry C, 2014). In this crystal's measurements, a, b and c should be those of about 7.12, 4.99 and 6.51 Å. They haven't been renamed to suit the calculated cell, which may name its axes otherwise, as may the papers.", "The measured static permittivity is 13.8, along c, at constant stress, at room temperature, by impedance measurements, on a single crystal (Yu et al., Journal of Materials Chemistry C, 2014). In this crystal's measurements, a, b and c should be those of about 7.12, 4.99 and 6.51 Å. They haven't been renamed to suit the calculated cell, which may name its axes otherwise, as may the papers.", "The measured electronic permittivity is 2.9, along b, at 300 K, by infrared reflectivity, on a single crystal (Gössling et al., arXiv:cond-mat/0505556, 2005). In this crystal's measurements, a, b and c should be those of about 7.12, 4.99 and 6.51 Å. They haven't been renamed to suit the calculated cell, which may name its axes otherwise, as may the papers.", "Measured: band gap 4.55 eV (single crystal).", "Measured: density 4.896 g/cm³.", "Measured: density 5.033 g/cm³ (α, single crystal).", "Measured: density 4.9 g/cm³.", "Measured: volume 11.13 Å³/atom (diffraction)."], "notes_on_the_results": {"notes": ["DFT reaches this structure both by itself and after a learned potential has taken the relaxation's first steps. No distortion of lower symmetry was looked for, except any that an order of spins or orbitals brings, so the crystal may be unstable against one.", "The crystal's relaxation began in space group P1 with 10 atoms in the primitive cell, and ended within 0.03 Å of the higher symmetry of space group C2.", "Through its 6 O, Bi shares edges with 2 B, and corners with 4 Bi (Bi–O–Bi 134°) and 4 B. Through its 4 O, B1 shares corners with 2 Bi and 4 B (B–O–B 126 to 134°). Through its 3 O, B2 shares an edge with 1 Bi, and corners with 1 Bi and 2 B (B–O–B 126 to 134°).", "The crystal lies 12 meV per atom above another structure of this formula, one from the Materials Project in space group Pca2_1. That structure has a formation energy of −2.307 eV per atom and 8.8 Å³ per atom, and is listed with 40 atoms in its primitive cell. On its own mesh of k-points, that structure's gap is 4.5 eV in r²SCAN. The Materials Project or the COD lists a sample in that space group.", "The relaxed crystal is itself among the listed phases, one from the Materials Project, and the Materials Project or the COD lists a sample in its space group.", "No moments survive from a start with parallel spins.", "The band gap is indirect, from the zone-boundary point k = (1, 0, −0.5) to the zone-boundary point k = (0, 0, 0.5). The least direct gap lies at the zone-boundary point k = (0, 0, 0.5). Here k is in the reciprocal axes of the conventional cell.", "Without spin–orbit coupling, a wide gap in r²SCAN of an oxide of Bi is typically within about 10% of the measured edge of absorption."]}, "run_times": {"relaxation_and_ground_state": ["The learned potential PET-MAD, first guess at the structure, which DFT may not use (10 atoms): 23 s on 4 vCPUs (AMD EPYC).", "r²SCAN single point, 3 runs (10 atoms): from 9 s (60 k-points) to 16 s (90 k-points, spin-polarised) on 4 vCPUs (AMD EPYC), summing to 40 s.", "r²SCAN relaxation, 3 runs (10 atoms): from 6 s (90 k-points, 8 steps) to 13 s (360 k-points, 2 steps) on 16 vCPUs (AMD EPYC), summing to 28 s.", "r²SCAN relaxation, 2 runs (10 atoms, 60 k-points): 10 s (2 steps) and 16 s (6 steps) on 4 vCPUs (AMD EPYC).", "r²SCAN single point with band energies (10 atoms, 90 k-points, bands at 276 k-points): 7 s on 16 vCPUs (AMD EPYC).", "r²SCAN single point with band energies, 2 runs (10 atoms, 90 k-points): 10 s (bands at 15 k-points) and 11 s (bands at 52 k-points) on 4 vCPUs (AMD EPYC).", "r²SCAN+SOC single point with band energies, 2 runs (10 atoms, 60 k-points): 8 s (with a search for the band edges over many further k-points) and 9 s (bands at 14 k-points) on 16 vCPUs (AMD EPYC).", "Together these used 21 vCPU-minutes."]}}